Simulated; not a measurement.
{"formula": "LiCuRhF6", "space_group": "C2/c", "property": "effective masses", "method": {"name": "r²SCAN without spin–orbit coupling or phonons, as the bare bands' conductivity masses, averaged over each edge's carriers at 300 K", "program": "The DFT code and BoltzTraP2 26.3.1"}, "notes": ["A carrier's mass is the harmonic mean over directions.", "The distance to the next band is the least at one k-point, among the states within 0.1 eV of the edge.", "The moments are held in their order, which a real crystal may have lost at 300 K. Another order, even of nearly the same energy, can halve or double a heavy mass.", "Values are capped at 50 mₑ. A heavier mass is only rough, and the interpolation's noise can make it far too light.", "Coordinates of k are in the reciprocal axes of the conventional cell.", "The remaining notes are on the crystal's structure and ground state.", "r²SCAN can choose the wrong magnetic order, or give one to a crystal that really has none."], "caution": "Some of these results are doubtful; see the notes after them.", "values": {"electron_mass_mₑ": 48, "electron_masses_by_direction_mₑ": {"at 16° from [10−1]": 38, "along b": 41, "at 17° from [101]": "over 50"}, "electron_density_of_states_mass_mₑ": 27, "effective_density_of_conduction_states_at_300_K_per_cm3": 3.6e+21, "conduction_bottom_at": "zone-boundary point k = (0.5, 0.5, 0)", "distance_to_the_next_conduction_band_of_its_spin_eV": 1.45, "hole_mass_mₑ": 9.7, "hole_masses_by_direction_mₑ": {"along b": 6.0, "at 10° from a": 12, "at 10° from the normal to the ab plane": 17}, "hole_density_of_states_mass_mₑ": 7.7, "effective_density_of_valence_states_at_300_K_per_cm3": 5.4e+20, "valence_top_at": "Γ", "distance_to_the_next_valence_band_of_its_spin_eV": 0.19}, "structure": {"cell": {"a": 4.903, "b": 8.861, "c": 8.943, "beta": 91.47}, "sites": [["Li", "4e", 0, 0.3242, 0.25], ["Cu", "4a", 0, 0, 0], ["Rh", "4e", 0, 0.6556, 0.25], ["F", "8f", 0.1705, 0.1581, 0.3744], ["F", "8f", 0.176, 0.4919, 0.3731], ["F", "8f", 0.1768, 0.1838, 0.8672]], "relaxed_in": "r²SCAN", "starting_structure": "a calculated one from the Alexandria database"}, "ground_state": {"method": "r²SCAN", "program": "dft", "energy_above_hull_meV_per_atom": 12, "magnetic_order": "antiferromagnetic", "kind_of_order_is_decided_in_this_method": false}, "notes_on_the_results": {"notes": ["Electrons, whose edge lies at the zone-boundary point k = (0.5, 0.5, 0): 38.5 mₑ at 16° from [10−1], 41.0 along b and 81 at 17° from [101], with a harmonic mean of 47.9. Their density-of-states mass, with all bands and valleys, is 27.4 mₑ. At the edge's own wavevector, the next band of its spin lies 1.64 eV higher. Among the states within 0.1 eV of the edge, that vertical distance falls to about 1.45 eV.", "HSE06 puts the conduction bottom at zone-boundary point k = (0, 1, 0.5), so the electrons' masses may differ from these.", "The gap of these bands, 0.78 eV, is well under HSE06's, 3.44, but HSE06 can overstate the gaps of such compounds, so either may be the nearer.", "The remaining notes are on the crystal's structure and ground state.", "The crystal's relaxation began in space group P-31c with 18 atoms in the primitive cell, and didn't keep that symmetry.", "The magnetic order is undecided, since the lowest states are too close to rank with confidence.", "The gap depends on the order: in r²SCAN and on the same k-points, another state, with a net moment of 1.0 μB per formula unit, has a gap that is 0.20 eV narrower.", "Without a U, the gap in r²SCAN of a compound with moments on an open d shell can be several times too narrow."], "on_the_method": {"known_error": "We have no test on magnets or on bands as narrow as its electrons' and holes', whose masses depend strongly on the functional, and whose real carriers often hop as small polarons."}}, "run_times": {"this_property": ["r²SCAN single point with band energies, 5 runs (18 atoms, 245 k-points, spin-polarised): from 28 s to 83 s (both of those: bands at 320 k-points) on 16 vCPUs, summing to 3.9 min.", "BoltzTraP2, band interpolation and Boltzmann transport (18 atoms, 14 bands, 369 irreducible k-points): 6 s on 4 vCPUs (AMD EPYC).", "Together these used 62 vCPU-minutes."]}}